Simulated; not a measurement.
{"formula": "V3SiB4", "space_group": "Pmmm", "property": "electric field gradients and quadrupole couplings", "method": {"name": "r²SCAN", "program": "dft", "known_error": "In our tests on 74 crystals, none a known magnet or with a U, 83 quadrupole couplings lay typically 10% from the measured ones, but small ones can be far off, and in four salts with nearly degenerate d orbitals Fe's Mössbauer splittings were mostly 1.6 to 3 times too large."}, "notes": ["The gradients are for atoms at rest. Vzz is the tensor's principal value of largest size. A coupling is the size of eQVzz/h, for the isotope's tabulated quadrupole moment Q (Stone, IAEA, INDC(NDS)-0833, 2021). A site's number counts its element's sites in the structure's order.", "The gradients are those of the magnetic state, whose order, uneven filling of the orbitals or slight distortion can give a site a gradient or an asymmetry that the structure's symmetry forbids. Where it makes a site's atoms differ, the largest is given. An NQR line leaves out the hyperfine field of that order, which would split it."], "caution": "Some of these results are doubtful; see the notes after them.", "structure": {"cell": {"a": 2.967, "b": 3.051, "c": 7.805}, "sites": [["V", "1a", 0, 0, 0], ["V", "2s", 0.5, 0, 0.3154], ["Si", "1g", 0, 0.5, 0.5], ["B", "2r", 0, 0.5, 0.2267], ["B", "2t", 0.5, 0.5, 0.1114]], "relaxed_in": "r²SCAN", "starting_structure": "a calculated one from the Open Quantum Materials Database"}, "values": {"sites": {"V1": {"Vzz_1e21_V_per_m2": 2.81, "asymmetry": 0.3, "isotope": "51V", "quadrupole_coupling_size_MHz": 3.53, "highest_NQR_line_MHz": 0.75}, "V2": {"Vzz_1e21_V_per_m2": -2.26, "asymmetry": 0.27, "isotope": "51V", "quadrupole_coupling_size_MHz": 2.84, "highest_NQR_line_MHz": 0.605}, "Si": {"Vzz_1e21_V_per_m2": 0.64, "asymmetry": 0.61}, "B1": {"Vzz_1e21_V_per_m2": 0.64, "asymmetry": 0.36, "Vzz_axis": "along c", "isotope": "11B", "quadrupole_coupling_size_MHz": 0.632, "highest_NQR_line_MHz": 0.323}, "B2": {"Vzz_1e21_V_per_m2": 0.13, "asymmetry": 0.97, "isotope": "11B", "quadrupole_coupling_size_MHz": 0.13, "highest_NQR_line_MHz": 0.074}}}, "ground_state": {"method": "r²SCAN", "program": "dft", "energy_above_hull_meV_per_atom": 90, "magnetic_order": "antiferromagnetic", "kind_of_order_is_decided_in_this_method": false}, "notes_on_the_results": {"notes": ["By Löwdin's projections, B1's p orbital along the axis of Vzz holds 0.86 electrons, and the two across it 0.93 each on average; B2's p orbital along the axis of Vzz holds 0.86 electrons, and the two across it 0.91 each on average. These counts move charge from anions to cations, so they compare only between sites with like neighbours, and to about 0.03 electron. In our tests an imbalance of under 0.2 electron followed the gradient poorly.", "At V1, V2 and Si, a coarser mesh of k-points may change the gradient by up to a quarter, or by 0.04 × 10²¹ V/m² where it is small.", "Where the asymmetry is near 1, Vzz's sign and axis say little.", "The remaining notes are on the crystal's structure and ground state.", "The magnetic order is undecided, since the lowest states are too close to rank with confidence. Only some starts reach its moments, and DFT often gives such a metal moments that the real one lacks, so this one's may not be real."]}, "run_times": {"this_property": ["r²SCAN single point with electric field gradients, 2 runs (16 atoms, spin-polarised): 21 s (1,352 k-points) and 22 s (648 k-points) on 16 vCPUs.", "r²SCAN single point (16 atoms, 648 k-points, spin-polarised): 38 s on 16 vCPUs (Intel Xeon).", "Together these used 22 vCPU-minutes."]}}